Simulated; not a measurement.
{"formula": "InSiSe3", "space_group": "P-31m", "property": "self-trapping of a carrier as a small polaron", "of": {"carrier": "electron"}, "method": {"name": "r²SCAN+rVV10 supercell at one k-point, searched from several distortions in PBEsol, with the carrier's self-interaction avoided by taking its energy from an orbital of the distorted, neutral cell and its forces from a run with a twentieth of it", "program": "VASP 6.6.1, with our DFT code for the permittivities", "known_error": "In 34 cases in oxides and halides, of which only three were free holes, it agreed with measurement on whether a carrier traps itself."}, "notes": ["A starting distortion around a single atom was calculated for In, and for no other element.", "The remaining notes are on the crystal's structure and ground state.", "The gap in r²SCAN+rVV10 is typically 20 to 30% too narrow, by our tests."], "structure": {"cell": {"a": 6.519, "c": 6.788}, "sites": [["In", "2c", "1/3", "2/3", 0], ["Si", "2e", 0, 0, 0.1677], ["Se", "6k", 0.3362, 0, 0.2608]], "relaxed_in": "r²SCAN+rVV10", "starting_structure": "a calculated one, made by putting other elements into a structure from the Materials Project or the Crystallography Open Database and relaxing it with the learned potential PET-OMat"}, "values": {"trapping_energy_eV": 0.0}, "ground_state": {"method": "r²SCAN+rVV10", "program": "our DFT code", "energy_above_hull_meV_per_atom": 0, "magnetic_order": "none"}, "notes_on_the_results": {"notes": ["The supercell has 60 atoms, and its images lie 11.3 Å apart. In that cell, at one mean-value k-point, away from Γ, VASP relaxed four starting distortions with PBEsol, in which none bound the electron, and then the likeliest of them with r²SCAN+rVV10. In r²SCAN+rVV10, at that k-point, the undistorted cell's lowest empty orbital is 50% on In and 47% on Se, counting only what lies within spheres about the atoms, which would miss much of it if it is s-like.", "No self-trapped electron was found. From the likeliest starting structure it spread too far to count as localised in both functionals, even when the forces that it exerts on the atoms were artificially increased. So the trapping energy is given as 0. A large polaron, wider than the cell, isn't ruled out."]}, "run_times": {"this_property": ["Our DFT code, r²SCAN single point, 2 runs (10 atoms): 7 s (4×4×4 k-mesh) and 15 s (192 k-points) on 4 vCPUs (Intel Xeon).", "Our DFT code, r²SCAN single point with band energies, 3 runs (10 atoms, 4×4×4 k-mesh): from 7 s (bands at 15 k-points) to 13 s (bands at 55 k-points) on 4 vCPUs (Intel Xeon 6975P-C), summing to 30 s.", "Our DFT code, r²SCAN DFPT Γ-point phonons, permittivity and Born charges with their ground state (10 atoms, 4×4×4 k-mesh, 6×6×6 k-mesh for the density and further k-points of its own for the field's response): 80 s on 16 vCPUs (AMD EPYC).", "pydefect, finite-size charge corrections: 5 s on 4 vCPUs (AMD EPYC)."]}}